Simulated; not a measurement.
{"formula": "InSe", "space_group": "Pnnm", "property": "spin–orbit splittings at the band edges", "method": {"name": "r²SCAN with spin–orbit coupling", "program": "dft", "known_error": "In our tests on 11 semiconductors with no atom heavier than tellurium, r²SCAN's split-off energies were typically 5% under the measured ones (in Carrier and Wei, arXiv:cond-mat/0403409), while its gaps are usually too narrow, and its spin splittings have had only one test against measurement (Sakano et al., arXiv:1205.3005)."}, "notes": ["The bands, and so the gap, were made self-consistent with spin–orbit coupling, with no atom moved.", "The crystal has an inversion, which with time reversal keeps every level twofold, so no band's spins are split.", "Coordinates of k are in the reciprocal axes of the conventional cell."], "caution": "The crystal's structure or ground state is in some doubt; see the notes after the results.", "structure": {"cell": {"a": 4.604, "b": 11.074, "c": 4.125}, "sites": [["In", "4g", 0.114, 0.1176, 0], ["Se", "4g", 0.016, 0.6497, 0]], "relaxed_in": "r²SCAN+rVV10", "starting_structure": "a calculated one from the Alexandria database"}, "values": {"r²SCAN_gap_without_the_coupling_eV": 0.9, "r²SCAN_gap_with_the_coupling_eV": 0.9, "valence_top_at": "near k = (0.36, 0, 0)", "conduction_bottom_at": "near k = (0, 0.29, 0)", "valence_spin_splitting_meV": 0, "valence_spin_splitting_coefficient_α_eV_Å": 0, "conduction_spin_splitting_meV": 0, "conduction_spin_splitting_coefficient_α_eV_Å": 0}, "measured": ["Measured on InSe (hexagonal): band gap 1.32 eV (30 K).", "Measured on InSe (phase not stated): band gap 1.26 eV."], "ground_state": {"method": "r²SCAN+rVV10", "program": "dft", "energy_above_hull_meV_per_atom": 16, "magnetic_order": "none"}, "notes_on_the_results": {"notes": ["Without the coupling, neither edge is a threefold level that lies clear of the other bands, so no split-off energy is given.", "The remaining notes are on the crystal's structure and ground state.", "The crystal lies 16 meV per atom above another structure of this formula, one from the Materials Project in space group R3m.", "At its size, the gap in r²SCAN+rVV10 is typically 20 to 40% too narrow, by our tests, and can be under half the real one."]}, "run_times": {"this_property": ["r²SCAN single point, 2 runs (8 atoms): 12 s (48 k-points) and 15 s (192 k-points) on 4 vCPUs (AMD EPYC).", "r²SCAN single point with band energies, 4 runs (8 atoms, 48 k-points): from 11 s (bands at 25 k-points) to 25 s (bands at 86 k-points) on 4 vCPUs (AMD EPYC), summing to 64 s.", "r²SCAN+SOC single point with band energies (8 atoms, 48 k-points, with a search for the band edges over many further k-points): 12 s on 16 vCPUs (AMD EPYC).", "Together these used 9.3 vCPU-minutes."]}}